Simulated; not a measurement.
{"formula": "Cd(BF4)2", "space_group": "C2/c", "property": "effective masses", "method": {"name": "r²SCAN without spin–orbit coupling or phonons, as the bare bands' conductivity masses, averaged over each edge's carriers at 300 K", "program": "The DFT code and BoltzTraP2 26.3.1", "known_error": "We have no test on bands as narrow as its holes', whose masses depend strongly on the functional, and whose real carriers often hop as small polarons, while in our tests the electrons' masses of 12 semiconductors were 8% off HSE06's."}, "notes": ["A carrier's mass is the harmonic mean over directions.", "The distance to the next band is the least at one k-point, among the states within 0.1 eV of the edge.", "Values are capped at 50 mₑ. A heavier mass is only rough, and the interpolation's noise can make it far too light.", "The remaining notes are on the crystal's structure and ground state.", "The gap of a halide in r²SCAN is typically 25 to 35% too narrow, by our tests."], "caution": "The crystal's structure or ground state is in some doubt; see the notes after the results.", "values": {"electron_mass_mₑ": 0.85, "electron_masses_by_direction_mₑ": {"at 16° from [101]": 0.77, "at 20° from [10−1]": 0.8, "along b": 1.0}, "electron_density_of_states_mass_mₑ": 0.84, "effective_density_of_conduction_states_at_300_K_per_cm3": 1.9e+19, "conduction_bottom_at": "Γ", "distance_to_the_next_conduction_band_eV": 0.87, "hole_mass_mₑ": 20, "hole_masses_by_direction_mₑ": {"at 14° from [10−1]": 8.8, "along b": 48, "at 10° from [101]": "over 50"}, "hole_density_of_states_mass_mₑ": 23, "effective_density_of_valence_states_at_300_K_per_cm3": 2.7e+21, "valence_top_at": "Γ", "distance_to_the_next_valence_band_eV": 0.0}, "structure": {"cell": {"a": 8.963, "b": 6.655, "c": 9.565, "beta": 103.1}, "sites": [["Cd", "4e", 0, 0.1687, 0.25], ["B", "8f", 0.2084, 0.0127, 0.5887], ["F", "8f", 0.1107, 0.1234, 0.6542], ["F", "8f", 0.1381, 0.452, 0.3456], ["F", "8f", 0.1713, 0.1911, 0.1051], ["F", "8f", 0.1839, 0.0606, 0.4423]], "relaxed_in": "r²SCAN", "starting_structure": "a calculated one from the Alexandria database"}, "ground_state": {"method": "r²SCAN", "program": "dft", "energy_above_hull_meV_per_atom": 20, "magnetic_order": "none"}, "notes_on_the_results": {"notes": ["Holes, whose edge lies at Γ: 8.83 mₑ at 14° from [10−1], 47.7 along b and 53 at 10° from [101], with a harmonic mean of 19.6. Their density-of-states mass, with all bands and valleys, is 22.5 mₑ. At the edge's own wavevector, the next band lies 0.06 eV lower. Among the states within 0.1 eV of the edge, that vertical distance falls to zero.", "The remaining notes are on the crystal's structure and ground state.", "The crystal's relaxation moved far from the starting structure.", "The crystal lies 20 meV per atom above another structure of this formula, one from the Materials Project in space group Pbca."]}, "run_times": {"this_property": ["r²SCAN single point with band energies, 5 runs (22 atoms, 36 k-points): from 5 s (bands at 61 k-points) to 34 s (bands at 320 k-points) on 16 vCPUs, summing to 94 s.", "BoltzTraP2, band interpolation and Boltzmann transport (22 atoms, 14 bands, 532 irreducible k-points): 11 s on 4 vCPUs (AMD EPYC).", "Together these used 26 vCPU-minutes."]}}